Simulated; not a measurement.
{"material": "amorphous Ge₃₆Si₅Se₅₉", "family": "infrared chalcogenide glasses", "design": {"base": "Se", "second": "Ge", "second_percent": 36, "third": "Si", "third_percent": 5, "fourth": null, "fourth_percent": 0}, "nominal_atomic_percent": {"Ge": 36.0, "Se": 59.0, "Si": 5.0}, "method": "One cell of this glass, which learned potentials quenched from the melt and DFT then relaxed. One cell's values scatter about the glass's. The melts were cooled under a load, which was chosen to bring six trial glasses near their measured densities. So fast a quench leaves more disorder than a real glass has, and the composition may really crystallise or unmix. VASP then calculated the cells in r²SCAN+rVV10 at one k-point, without spin. A cell counts as relaxed if no force is over 0.15 eV/Å. A learned potential proposes how the ions follow a strain or a field, and directions in which it slides are pinned. That can leave one cell's modulus a fifth too high. The moduli are Voigt's averages, an upper bound. Neighbours are counted within 0.4 Å of the sum of their covalent radii but not across four-membered rings, and their means are over the atoms. The mean bond length averages each kind of bond's median. The formation energy is from the elements' crystals and molecules, whose runs had their own cutoff and k-meshes, with no correction. The electrons' responses are plain r²SCAN's. The spectrum is of independent electrons on a finer mesh, with the empty bands raised by HSE06's shift. Tauc's line is fitted where α is 100,000 to 400,000 per cm. The index is at 1550 nm, from that spectrum alone. The index leaves out the defects' absorption, below the Tauc gap or under 0.25 eV in r²SCAN. A nearly gapless cell's index can be a fifth from the others'.", "check_against_measurements": {"summary": "Against measurements on chalcogenide films and glasses, this method's mean error, and its root-mean-square error in a change, were: density 3% low and 4% (32 cases, and 1 with no value); Young's modulus 14% low and 20% (32 cases); index 7% high and 11% (18 cases); dielectric constant κ 4% high and 24% (8 cases, and 2 with no value); Tauc gap 22% low and 29% (27 cases). Over amorphous materials of all sorts, they were 1% high and 2% for 50 bond lengths, and 1% high and 13% for 53 coordination numbers. Between like materials the Tauc gap did no better than predicting no change. There were too few cases to judge dielectric constant κ. No formation energy or thermal conductivity was compared.", "properties": {"density": {"bar": "met", "least_change_taken_as_resolved": "10%"}, "Young's modulus": {"bar": "missed, with an error in a change of 20%, against a bar of 13% and 44% for predicting no change", "least_change_taken_as_resolved": "22%"}, "refractive index": {"bar": "missed, with an error in a change of 11%, against a bar of 3.5% and 22% for predicting no change", "least_change_taken_as_resolved": "13%"}, "mean bond length": {"bar": "missed, with an error in a change of 2.7% among films, against a bar of 2% and 22% for predicting no change", "least_change_taken_as_resolved": "4%"}, "mean coordination number": {"bar": "missed, with an error in a change of 13% (15% among films), against a bar of 10% and 69% for predicting no change", "least_change_taken_as_resolved": "17%"}}, "failed": {"Tauc gap, between like materials": "an error in a change of 29%, against a bar of 9% and 24% for predicting no change"}}, "atoms_in_the_cell": {"Ge": 36, "Se": 59, "Si": 5}, "density_g_per_cm3": 4.37, "youngs_modulus_gpa": 20.189, "mean_coordination": 2.8, "mean_bond_length_angstrom": 2.402, "formation_energy_ev_per_atom": -0.206, "static_dielectric_constant": 13.262, "refractive_index": 2.81, "tauc_gap_ev": 1.206, "bulk_modulus_gpa": 15.932, "shear_modulus_gpa": 7.833, "electronic_dielectric_constant": 7.514, "hse06_gap_between_levels_at_gamma_ev": 1.244, "failures": [], "structure_from_the_learned_potential": {"cubic_cell_side_angstrom": 13.975, "positions_angstrom": {"Ge": [[3.999, 9.271, 4.598], [10.624, 9.607, 2.935], [7.431, 1.285, 2.69], [8.633, 9.799, 7.107], [6.213, 1.308, 5.374], [1.436, 5.658, 8.533], [4.844, 5.869, 13.635], [6.882, 3.099, 8.817], [9.127, 1.972, 0.149], [10.47, 2.964, 11.03], [2.393, 10.633, 6.928], [8.259, 11.38, 5.176], [3.293, 0.08, 10.078], [9.978, 12.863, 1.505], [9.829, 0.537, 10.694], [0.603, 13.028, 1.621], [13.399, 12.861, 7.567], [6.0, 12.472, 11.806], [10.847, 12.365, 9.78], [1.823, 0.415, 4.703], [2.785, 10.742, 11.469], [9.42, 6.321, 3.819], [2.708, 7.22, 2.126], [8.664, 7.202, 7.359], [12.631, 2.703, 6.742], [1.144, 4.455, 0.667], [11.637, 4.55, 8.269], [9.539, 6.438, 9.664], [3.356, 8.159, 9.475], [12.944, 10.862, 0.073], [12.917, 6.701, 2.453], [6.342, 12.072, 3.635], [8.072, 7.813, 12.564], [7.121, 13.177, 7.993], [6.279, 8.319, 1.464], [10.823, 10.601, 7.959]], "Se": [[9.07, 13.878, 12.909], [1.448, 9.766, 8.902], [3.436, 4.794, 1.492], [6.922, 2.567, 0.608], [10.825, 3.363, 13.33], [13.427, 9.57, 12.12], [7.255, 5.951, 13.939], [3.179, 6.734, 7.46], [11.609, 3.337, 4.632], [12.724, 10.842, 6.547], [8.431, 4.161, 10.562], [7.443, 9.765, 13.68], [7.617, 0.762, 9.785], [4.743, 10.146, 6.697], [1.589, 13.0, 11.897], [10.84, 5.69, 2.015], [13.412, 6.027, 7.431], [8.539, 8.52, 3.347], [1.435, 6.634, 10.804], [4.031, 8.056, 13.923], [12.672, 8.732, 3.681], [1.0, 10.692, 1.279], [7.407, 10.959, 8.86], [4.756, 0.788, 12.176], [8.685, 13.473, 6.257], [0.532, 5.797, 3.995], [11.556, 8.622, 9.19], [10.061, 11.057, 11.649], [13.951, 2.779, 1.911], [9.959, 1.427, 2.319], [4.406, 11.474, 13.54], [4.878, 10.431, 2.678], [13.683, 13.553, 3.732], [4.392, 11.802, 9.884], [13.929, 6.51, 0.275], [6.485, 6.569, 6.607], [0.992, 2.732, 5.736], [12.747, 13.259, 0.064], [1.301, 3.235, 12.626], [4.685, 13.64, 4.175], [4.682, 4.786, 11.536], [7.301, 12.918, 1.609], [12.561, 3.718, 10.351], [2.16, 3.464, 9.216], [4.882, 3.471, 5.316], [10.474, 6.599, 5.876], [8.353, 3.254, 6.841], [10.469, 7.329, 12.502], [10.359, 11.746, 3.983], [4.411, 7.07, 3.941], [11.938, 0.397, 6.526], [1.79, 13.111, 7.079], [7.685, 4.751, 3.54], [10.717, 10.088, 0.643], [5.16, 0.43, 7.629], [7.452, 7.726, 10.323], [2.534, 0.412, 1.242], [13.164, 12.875, 9.914], [1.692, 9.868, 4.795]], "Si": [[6.847, 4.518, 5.676], [2.443, 4.571, 11.184], [11.289, 9.173, 11.376], [3.301, 13.431, 13.321], [13.725, 3.66, 3.993]]}}, "structure_relaxed_by_dft": {"cubic_cell_side_angstrom": 14.124, "positions_angstrom": {"Ge": [[4.003, 9.395, 4.651], [10.814, 9.731, 3.042], [7.689, 1.22, 2.803], [8.702, 10.027, 7.036], [6.289, 1.479, 5.548], [1.42, 5.766, 8.718], [5.122, 5.376, 0.062], [6.997, 3.274, 8.959], [9.384, 1.888, 0.152], [10.617, 2.932, 11.125], [2.425, 10.808, 7.023], [8.312, 11.651, 5.123], [3.458, 0.073, 10.229], [9.917, 12.772, 1.321], [9.868, 0.545, 10.719], [0.616, 13.005, 1.633], [13.543, 12.992, 7.617], [6.046, 12.505, 12.066], [10.927, 12.504, 9.865], [1.806, 0.354, 4.708], [2.794, 10.846, 11.529], [9.457, 6.502, 3.859], [2.725, 7.301, 2.153], [8.762, 7.429, 7.398], [12.799, 2.673, 6.784], [0.968, 4.59, 0.788], [11.771, 4.492, 8.302], [9.62, 6.615, 9.737], [3.445, 8.235, 9.57], [13.151, 10.756, 0.088], [12.929, 6.812, 2.597], [6.341, 12.248, 3.614], [8.28, 7.939, 12.616], [7.186, 13.388, 7.981], [6.5, 8.129, 1.268], [10.892, 10.807, 7.965]], "Se": [[8.981, 14.095, 12.893], [1.542, 9.994, 9.053], [2.993, 4.797, 1.933], [7.305, 2.687, 0.82], [11.091, 3.225, 13.425], [13.641, 9.703, 12.138], [7.7, 6.151, 14.018], [3.086, 6.873, 7.534], [11.616, 3.279, 4.726], [12.831, 10.989, 6.574], [8.593, 4.157, 10.747], [7.527, 9.834, 13.753], [7.668, 0.825, 9.779], [4.749, 10.283, 6.757], [1.633, 13.115, 11.952], [10.862, 5.812, 2.08], [13.515, 6.085, 7.648], [8.669, 8.724, 3.325], [1.565, 6.831, 10.937], [4.245, 7.738, 0.069], [12.825, 8.843, 3.878], [1.087, 10.671, 1.266], [7.499, 11.167, 8.817], [4.834, 0.726, 12.425], [8.748, 13.744, 6.229], [0.28, 5.8, 4.151], [11.61, 8.807, 9.179], [10.278, 11.219, 11.794], [13.759, 2.882, 1.82], [10.259, 1.035, 2.213], [4.384, 11.516, 13.716], [4.997, 10.492, 2.763], [13.848, 13.572, 3.729], [4.515, 11.925, 10.031], [13.904, 6.654, 0.407], [6.535, 6.778, 6.753], [0.95, 2.721, 5.61], [12.841, 13.134, 0.143], [1.191, 3.534, 12.792], [4.863, 13.989, 4.094], [4.765, 4.857, 11.73], [7.332, 13.067, 1.579], [12.699, 3.679, 10.392], [2.165, 3.612, 9.438], [4.945, 3.662, 5.53], [10.528, 6.723, 5.919], [8.465, 3.502, 6.967], [10.699, 7.477, 12.424], [10.398, 11.978, 3.865], [4.325, 7.159, 4.092], [12.126, 0.365, 6.517], [1.8, 13.283, 7.19], [7.686, 4.964, 3.648], [11.112, 9.662, 0.706], [5.116, 0.326, 7.671], [7.584, 7.851, 10.377], [2.445, 0.358, 1.186], [13.263, 13.009, 9.962], [1.704, 10.097, 4.891]], "Si": [[6.91, 4.733, 5.804], [2.573, 4.736, 11.411], [11.498, 9.355, 11.379], [3.303, 13.493, 13.453], [13.689, 3.648, 3.953]]}}, "run_times": ["melt and quench on a learned NEP in LAMMPS, and an anneal on PET-MAD-S 1.6, 6 runs (100 atoms): 1,373 to 1,543 s each on 4 vCPUs (AMD EPYC).", "r²SCAN+rVV10 relaxation in VASP, 6 runs (100 atoms): 387 to 2,736 s each on 16 vCPUs (AMD EPYC, Intel Xeon).", "r²SCAN response to a field in VASP, 4 runs (100 atoms): 1,198 to 2,202 s each on 16 vCPUs (AMD EPYC, Intel Xeon).", "r²SCAN+rVV10 force constants in VASP, 4 runs (100 atoms): 414 to 1,277 s each on 16 vCPUs (AMD EPYC, Intel Xeon).", "r²SCAN+rVV10 elastic constants in VASP, 6 runs (100 atoms): 524 to 1,778 s each on 16 vCPUs (AMD EPYC, Intel Xeon).", "HSE06 levels in VASP, 4 runs (100 atoms): 163 to 257 s each on 16 vCPUs (AMD EPYC, Intel Xeon).", "r²SCAN optical spectrum in VASP, 4 runs (100 atoms): 541 to 1,480 s each on 16 vCPUs (AMD EPYC)."]}